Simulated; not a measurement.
{"formula": "Ti4AlPN2", "space_group": "P-6m2", "property": "plasma frequency and Fermi velocity", "method": {"name": "r²SCAN", "program": "The DFT code and BoltzTraP2 26.3.1", "known_error": "In our tests on 28 metals, its plasma frequencies missed the measured ones by 13% in the median and were mostly too high, most of all in the magnets Fe and FeSn, at 1.7 and 2.6 times the measured."}, "notes": ["BoltzTraP2 interpolated the bands from 455 irreducible k-points. The sums over the Fermi surface are at 300 K, without spin–orbit coupling. The plasma frequency is Drude's, unscreened. All electrons are taken to have one mean free path λ, which isn't calculated. Correlations that make electrons heavier are left out."], "structure": {"cell": {"a": 3.064, "c": 12.442}, "sites": [["Ti", "2g", 0, 0, 0.362], ["Ti", "2h", "1/3", "2/3", 0.1785], ["Al", "1a", 0, 0, 0], ["P", "1d", "1/3", "2/3", 0.5], ["N", "2i", "2/3", "1/3", 0.2673]], "relaxed_in": "r²SCAN", "starting_structure": "a calculated one from the Open Quantum Materials Database"}, "values": {"plasma_frequency_eV": 2.87, "rms_fermi_velocity_1e5_m_per_s": 3.58, "resistivity_times_mean_free_path_1e-16_ohm_m2": 21.9, "lowest_plasma_frequency_eV": 2.8, "highest_plasma_frequency_eV": 2.91, "resistivity_times_mean_free_path_along_best_axis_1e-16_ohm_m2": 21.7, "resistivity_times_mean_free_path_along_worst_axis_1e-16_ohm_m2": 22.5}, "ground_state": {"method": "r²SCAN", "program": "dft", "energy_above_hull_meV_per_atom": 82, "magnetic_order": "none"}, "notes_on_the_results": {"notes": ["The plasma frequency is 2.91 eV in the ab plane and 2.80 along c, with a root mean square of 2.87. On their own k-mesh, these sums have 0.31 states per eV and atom at the Fermi level.", "The resistivity times λ is 21.7 × 10⁻¹⁶ Ω m² in the ab plane and 22.5 along c, with a harmonic mean of 21.9."]}, "run_times": {"this_property": ["r²SCAN single point with band energies, 2 runs (8 atoms, 676 k-points): 16 s (bands at 81 k-points) and 16 s (bands at 192 k-points) on 4 vCPUs (AMD EPYC).", "r²SCAN single point with band energies, 3 runs (8 atoms, 676 k-points): from 11 s (bands at 455 k-points) to 12 s (bands at 320 k-points) on 16 vCPUs (AMD EPYC), summing to 35 s.", "BoltzTraP2, band interpolation and Boltzmann transport, 3 runs (8 atoms, 8 bands): from 4 s (81 irreducible k-points) to 5 s (455 irreducible k-points) on 4 vCPUs, summing to 13 s.", "Together these used 12 vCPU-minutes."]}}